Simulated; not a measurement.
{"formula": "Na2ZnSi", "space_group": "Cmcm", "property": "orbital make-up of the electronic states", "method": {"name": "r²SCAN, with Löwdin's projections of the states", "program": "our DFT code", "known_error": "In our tests on 61 crystals, our DFT code and VASP agreed within 0.05 eV on a centre and 1 point on a share nine times in ten, but another choice of orbitals often changes a share by 10 to 60% of itself, and typically moves a centre by 0.1 eV, or by 0.3 for an early metal's d and 0.7 for a metal's p."}, "notes": ["Our DFT code projects the states on free atoms' orbitals, made orthogonal by Löwdin's method, and our own script averages over energy, so counts and shares are approximate.", "A shell's centre is the mean energy of the middle 80% of its filled states, over all its element's atoms, and its marks are the means around their 10% and 90% points. Its count includes its share of the bonds, so a formally empty shell has one too.", "In our tests against measurement (in arXiv:1505.05245 and arXiv:2007.11150), r²SCAN put the d states of Zn and Cd 1.6 to 3.2 eV too high.", "Energies are from the Fermi level, and states are counted down to −17 eV. A shell may have gaps between its marks, so its centre is a mean and needn't be a level. Weight in a distant band can pull a mark far out, and the centre too.", "Densities of states are of both spins, and are converged to about 5%, except beside narrow peaks and in dips. Those at the Fermi level are averaged over about 0.1 eV, so beside a steep edge they take in its tail."], "caution": "Some of these results are doubtful; see the notes after them.", "structure": {"cell": {"a": 9.115, "b": 7.318, "c": 5.415}, "sites": [["Na", "8g", 0.1736, 0.3587, 0.25], ["Zn", "4a", 0, 0, 0], ["Si", "4c", 0, 0.7377, 0.25]], "relaxed_in": "r²SCAN", "starting_structure": "a calculated one, made by putting other elements into a structure from the Materials Project or the Crystallography Open Database and relaxing it with the learned potential PET-OMat"}, "values": {"filled_shells": {"Zn 3d": {"electrons_per_atom": 10.0, "centre_eV": -7.55, "lower_mark_eV": -8.1, "upper_mark_eV": -7.2}, "Si 3p": {"electrons_per_atom": 4.0, "centre_eV": -1.76, "lower_mark_eV": -4.1, "upper_mark_eV": -0.7}}, "states_at_the_fermi_level_per_eV_per_atom": 0.056, "mean_states_per_eV_per_atom_in_ranges_from_the_fermi_level": {"−1.5 to 0 eV": 0.4, "−0.3 to 0 eV": 0.041, "0 to 0.3 eV": 0.095, "0 to 1.5 eV": 0.17}, "shares_at_the_fermi_level_percent": {"Si 3p": 44, "Zn 3d": 1, "the rest": 56}, "states_at_the_fermi_level_per_eV_per_atom_of_its_element": {"Zn 3d": 0.001, "Si 3p": 0.099}}, "ground_state": {"method": "r²SCAN", "program": "our DFT code", "energy_above_hull_meV_per_atom": 0, "magnetic_order": "none"}, "notes_on_the_results": {"notes": ["Within 1.5 eV of the Fermi level the density of states, per eV and atom and averaged over about 0.1 eV, is highest (0.81) at −0.90 eV. It stays above half of that from −1.88 to −0.58 eV, which reaches beyond those 1.5 eV. Within 1.5 eV of the Fermi level it is lowest (0.036) at −0.10 eV.", "The rest of the states lies in shells that aren't named, such as most elements' outer s, or in no orbital, as between the atoms. At the Fermi level it is so large that the named shells are a poor description. Most metals' empty p shells aren't projected on, so their neighbours' counts and shares take in part of that weight.", "The remaining notes are on the crystal's structure and ground state.", "The ground state's bands, in r²SCAN, touch or overlap only slightly, and that functional can close a real gap."]}, "run_times": {"this_property": ["Our DFT code, r²SCAN single point with density of states (8 atoms, 252 k-points, 12×12×12 k-mesh for the density of states): 16 s on 16 vCPUs (Intel Xeon)."]}}